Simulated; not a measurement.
{"formula": "LaCoNiAs2", "space_group": "P4/nmm", "property": "magnetocrystalline anisotropy and orbital moments", "method": {"name": "r²SCAN with spin–orbit coupling, in the projected form, by second variation, summed by tetrahedra", "program": "dft", "known_error": "On 20 ferromagnetic metals in our tests, given their measured structures and orders, it had the measured easy direction for 16 and the anisotropy constant within a factor of two for 10, but another order can reverse its sign. r²SCAN has no unique form for spins that can tilt. On 60 random magnets with small cells, in the DFT code but with smearing, older PAW data and coarser k-meshes, the spin–orbit part in its multicollinear form, which we trust less, differed from the projected form's by a median of 21%, and had the other sign for 6. In the projected form, second variation came within 10% of self-consistent runs for 56 of the 58 of those that had both."}, "notes": ["The anisotropy is for 0 K, and includes the dipolar energy. We haven't tested the orbital moments against measurements.", "The remaining notes are on the crystal's structure and ground state.", "r²SCAN can give a metal moments that are too large, or that the real one lacks, and can choose the wrong order."], "caution": "The crystal's structure or ground state is in some doubt; see the notes after the results.", "structure": {"origin_choice": 2, "cell": {"a": 4.23, "c": 9.474}, "sites": [["La", "2c", 0.25, 0.25, 0.2466], ["Co", "2a", 0.75, 0.25, 0], ["Ni", "2c", 0.25, 0.25, 0.6153], ["As", "2b", 0.75, 0.25, 0.5], ["As", "2c", 0.25, 0.25, 0.8747]], "relaxed_in": "r²SCAN", "starting_structure": "a calculated one from the Open Quantum Materials Database"}, "values": {"anisotropy_constant_MJ_per_m3": -0.49, "anisotropy_energy_meV_per_magnetic_atom": -0.26, "easy_plane_at_right_angles_to": "c", "direction_is_clear_of_the_k_point_error": true, "spin_magnetisation_T": 0.14, "orbital_moments_μB": {"spins along c": {"La": -0.005, "Co": 0.056, "Ni": 0.0}, "spins along a": {"La": -0.008, "Co": 0.055, "Ni": 0.002}}}, "ground_state": {"method": "r²SCAN", "program": "dft", "energy_above_hull_meV_per_atom": null, "magnetic_order": "ferromagnetic", "kind_of_order_is_decided_in_this_method": false}, "notes_on_the_results": {"notes": ["Spin–orbit coupling is added to the collinear state by second variation. In r²SCAN the spin moments within atomic spheres are La −0.03, Co 1.12 μB.", "The spins lie in the plane at right angles to c. Along c they cost 0.259 meV per magnetic atom more, so K = −0.49 MJ/m³, to within about 0.02 from the k-points and how they are summed.", "In meV per magnetic atom, the energy along a less that along c is made of −0.247 from spin–orbit coupling in second variation with smearing, −0.001 from removing the smearing and −0.010 from the dipolar fields between the atoms (without a sample's shape). Half the change in each element's spin–orbit energy is La −0.059, Co −0.268, Ni −0.047, As +0.131. That splits what two elements cause together equally between them, and would add up to the first part if second order were exact.", "Orbital moments are means over a site's atoms, projected on orthogonalised (Löwdin) atomic orbitals, in second variation, and positive where parallel to the atom's spin.", "The anisotropy field 2|K|/M would be 8.8 T, but no field, magnetic hardness or energy product is given as a value where μ₀M is under 0.2 T.", "The dipolar part is summed over the spin density of the run without spin–orbit coupling. It leaves out each atom's field on itself, taking an atom to be all the points that lie nearest to it.", "In its projected form, r²SCAN sees the spin density only along the direction that is being tested, so a tilt of the spins away from that direction has no exchange field.", "The finest k-mesh has 2,592 points. The directions' energies are summed on it by tetrahedra, which have no smearing but converge more slowly with the k-mesh. The density, the spin and orbital moments and the elements' shares have a Gaussian smearing of 0.1 eV. The PAW data and the cutoff, of 561 eV, are the defaults of the DFT code.", "The remaining notes are on the crystal's structure and ground state.", "The magnetic order is undecided, since the lowest states are too close to rank with confidence.", "The energy above the hull isn't given."]}, "run_times": {"this_property": ["r²SCAN single point (10 atoms, 324 k-points, spin-polarised): 36 s on 4 vCPUs (Intel Xeon).", "NumPy and SciPy, dipolar sum over the spin density: 7 s on 4 vCPUs (Intel Xeon).", "r²SCAN single point with force-theorem magnetic anisotropy, continued from the converged state (10 atoms, 324 k-points, 2,592-point k-mesh for the non-self-consistent bands, spin-polarised): 5.5 min on 4 vCPUs (Intel Xeon).", "Together these used 25 vCPU-minutes."]}}